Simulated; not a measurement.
{"formula": "NaBS2", "space_group": "R-3c", "property": "spin–orbit splittings at the band edges", "method": {"name": "r²SCAN with spin–orbit coupling", "program": "dft", "known_error": "In our tests on 11 semiconductors with no atom heavier than tellurium, r²SCAN's split-off energies were typically 5% under the measured ones (in Carrier and Wei, arXiv:cond-mat/0403409), while its gaps are usually too narrow, and its spin splittings have had only one test against measurement (Sakano et al., arXiv:1205.3005)."}, "notes": ["The bands, and so the gap, were made self-consistent with spin–orbit coupling, with no atom moved.", "The crystal has an inversion, which with time reversal keeps every level twofold, so no band's spins are split.", "Coordinates of k are in the reciprocal axes of the conventional cell.", "The remaining notes are on the crystal's structure and ground state.", "The gap in r²SCAN is typically 20 to 30% too narrow, by our tests."], "values": {"r²SCAN_gap_without_the_coupling_eV": 2.84, "r²SCAN_gap_with_the_coupling_eV": 2.83, "valence_top_at": "Γ", "conduction_bottom_at": "near k = (0.29, 0, 0.17)", "valence_spin_splitting_meV": 0, "valence_spin_splitting_coefficient_α_eV_Å": 0, "conduction_spin_splitting_meV": 0, "conduction_spin_splitting_coefficient_α_eV_Å": 0}, "structure": {"cell": {"a": 15.09, "c": 7.475}, "sites": [["Na", "18e", 0.4624, 0, 0.25], ["B", "18e", 0.1182, 0, 0.25], ["S", "18e", 0.2354, 0, 0.25], ["S", "18e", 0.8764, 0, 0.25]], "relaxed_in": "r²SCAN", "starting_structure": "a measured one from the Crystallography Open Database"}, "ground_state": {"method": "r²SCAN", "program": "dft", "energy_above_hull_meV_per_atom": 3, "magnetic_order": "none"}, "notes_on_the_results": {"notes": ["Without the coupling, neither edge is a threefold level that lies clear of the other bands, so no split-off energy is given."]}, "run_times": {"this_property": ["r²SCAN+SOC single point with band energies (24 atoms, 3×3×3 k-mesh, with a search for the band edges over many further k-points): 16 s on 16 vCPUs (AMD EPYC)."]}}